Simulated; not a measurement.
{"formula": "BaSc2F8", "space_group": "C2", "property": "orbital make-up of the electronic states", "method": {"name": "r²SCAN, with Löwdin's projections of the states", "program": "our DFT code", "known_error": "In our tests on 61 crystals, our DFT code and VASP agreed within 0.05 eV on a centre and 1 point on a share nine times in ten, but another choice of orbitals often changes a share by 10 to 60% of itself, and typically moves a centre by 0.1 eV, or by 0.3 for an early metal's d and 0.7 for a metal's p."}, "notes": ["Our DFT code projects the states on free atoms' orbitals, made orthogonal by Löwdin's method, and our own script averages over energy, so counts and shares are approximate.", "A shell's centre is the mean energy of the middle 80% of its filled states, over all its element's atoms, and its marks are the means around their 10% and 90% points. Its count includes its share of the bonds, so a formally empty shell has one too.", "What a shell has below the lowest energy that is counted, as in the 2s bands of N, O and F, is left out, so its count can be short.", "Energies are from the valence-band top, and states are counted down to −12 eV, or −17 for Ba 5p. A shell may have gaps between its marks, so its centre is a mean and needn't be a level. Weight in a distant band can pull a mark far out, and the centre too.", "The shares of the highest filled and the lowest empty state are means over any states that are degenerate with them. Those within 0.3 eV can differ, since a flatter band nearby can outweigh that state.", "The rest of the states lies in shells that aren't named, such as most elements' outer s, or in no orbital, as between the atoms. Most metals' empty p shells aren't projected on, so their neighbours' counts and shares take in part of that weight.", "The empty d shell of Ba is projected on for the shares, and not for the counts.", "The d shells of Ba and Sc are wide enough to take in part of the neighbours' states, so their weight in the filled states can be too high.", "These states are calculated without spin–orbit coupling, which would split Ba 5p.", "The remaining notes are on the crystal's structure and ground state.", "The gap of a halide in r²SCAN is typically 25 to 35% too narrow, by our tests."], "caution": "The crystal's structure or ground state is in some doubt; see the notes after the results.", "values": {"filled_shells": {"Ba 5p": {"electrons_per_atom": 6.0, "centre_eV": -8.33, "lower_mark_eV": -8.4, "upper_mark_eV": -7.5}, "Sc 3d": {"electrons_per_atom": 1.0, "centre_eV": -2.21, "lower_mark_eV": -3.0, "upper_mark_eV": -1.0}, "F 2p": {"electrons_per_atom": 5.6, "centre_eV": -1.42, "lower_mark_eV": -2.8, "upper_mark_eV": -0.4}}, "shares_within_0.3_eV_of_the_valence_band_top_percent": {"F 2p": 98, "Sc 3d": 1, "the rest": 1}, "shares_within_0.3_eV_of_the_conduction_band_bottom_percent": {"Sc 3d": 92, "F 2p": 6, "Ba 5d": 1, "the rest": 1}, "shares_of_the_highest_filled_state_percent": {"F 2p": 98, "Sc 3d": 1, "the rest": 1}, "shares_of_the_lowest_empty_state_percent": {"Sc 3d": 94, "F 2p": 5, "Ba 5d": 1, "the rest": 1}}, "structure": {"cell": {"a": 14.132, "b": 4.801, "c": 4.908, "beta": 100.45}, "sites": [["Ba", "2a", 0, 0, 0], ["Sc", "4c", 0.1909, 0.6351, 0.7115], ["F", "4c", 0.0836, 0.4651, 0.8593], ["F", "4c", 0.0965, 0.8905, 0.5067], ["F", "4c", 0.2002, 0.3684, 0.4047], ["F", "4c", 0.2013, 0.9147, 0.0374]], "relaxed_in": "r²SCAN", "starting_structure": "a calculated one from the Alexandria database"}, "ground_state": {"method": "r²SCAN", "program": "our DFT code", "energy_above_hull_meV_per_atom": 23, "magnetic_order": "none"}, "notes_on_the_results": {"notes": ["The highest energy at which Ba 5p holds most of the states is −8.23 eV, and the next band begins 4.95 eV above that.", "The remaining notes are on the crystal's structure and ground state.", "Another structure of this formula, one built by analogy with a form of BaY₂F₈, in space group C2/m, lies 7 meV per atom below the crystal."]}, "run_times": {"this_property": ["Our DFT code, r²SCAN single point with density of states, 2 runs (11 atoms, 180 k-points, 12×12×12 k-mesh for the density of states): 40 to 50 s each on 16 vCPUs (AMD EPYC).", "Of these, the runs added for the analysis of the shells (methods run: r²SCAN) used 13 vCPU-minutes.", "Of these, the runs added for the analysis of the band edges (methods run: r²SCAN) used 11 vCPU-minutes.", "A calculation may also rest on runs that weren't added for it."]}}